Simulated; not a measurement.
{"formula": "Li2PuI6", "space_group": "P-31m", "property": "band gap", "method": {"name": "HSE06, without phonons or spin–orbit coupling", "program": "dft", "known_error": "We have no test on such magnets, and in our tests on four magnetic dioxides of actinides HSE06 missed the measured gap by 0.3 eV on average."}, "notes": ["Whether the gap is direct is judged in the zone of the magnetic cell, which is twice as large as the crystal's primitive cell and folds its bands.", "Spin–orbit coupling, which is left out, splits a partly filled f shell, and may change this gap markedly.", "The remaining notes are on the crystal's structure and ground state.", "A partly filled 5f shell has several states in r²SCAN, and a calculation can end in one that is up to 0.1 eV per atom above the lowest, with another gap and another ranking of the magnetic orders.", "r²SCAN puts the filled 5f levels of plutonium too high and the empty ones too low, so the real gap may be much wider than r²SCAN's, as it was by 1.5 to 2 eV in our tests of three dioxides.", "r²SCAN+rVV10 can choose the wrong magnetic order, or give one to a crystal that really has none."], "caution": "The crystal's structure or ground state is in some doubt; see the notes after the results.", "values": {"band_gap_eV": 1.37, "gap_type": "indirect", "least_direct_gap_eV": 1.41, "band_gap_with_spin_orbit_eV": null}, "structure": {"cell": {"a": 7.348, "c": 6.873}, "sites": [["Li", "2c", "1/3", "2/3", 0], ["Pu", "1a", 0, 0, 0], ["I", "6k", 0.3347, 0, 0.2491]], "relaxed_in": "r²SCAN+rVV10", "starting_structure": "a calculated one, made by putting other elements into a structure from the Materials Project or the Crystallography Open Database and relaxing it with the learned potential PET-OMat"}, "ground_state": {"method": "r²SCAN+rVV10", "program": "dft", "energy_above_hull_meV_per_atom": 4, "band_gap_eV": 0.6, "band_gap_with_spin_orbit_eV": 0.63, "magnetic_order": "antiferromagnetic"}, "notes_on_the_results": {"notes": ["HSE06 with spin–orbit coupling isn't set up here for magnets. The change that the coupling makes in r²SCAN+rVV10 would leave a gap of 1.40 eV, but what it does to this partly filled shell there needn't hold in HSE06.", "The remaining notes are on the crystal's structure and ground state.", "The ground state's moments on plutonium are the spins alone, without the orbital moments that spin–orbit coupling brings. The real moments on plutonium, and their order, may be quite different, or they may vanish.", "In its magnetic order, a distortion strains the crystal by up to 1.0% and shifts atoms by up to 0.03 Å, which is averaged out in the structure that is given."]}, "run_times": {"this_property": ["HSE06 single point with band energies (18 atoms, 12 k-points, bands at 5 k-points, spin-polarised): 29 min on 16 vCPUs (AMD EPYC).", "HSE06 single point with band energies (18 atoms, 12 k-points, bands at 5 k-points, spin-polarised): 16 min on 32 vCPUs (AMD EPYC).", "PBEsol+U single point, 2 runs (18 atoms, 6 k-points, spin-polarised): 24 s to 4.2 min each on 4 vCPUs (AMD EPYC).", "PBEsol+U search for the lowest filling of the orbitals (18 atoms, 6 k-points, spin-polarised, light settings): 3.4 min on 4 vCPUs (AMD EPYC).", "Together these used 17 vCPU-hours."]}}